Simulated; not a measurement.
{"formula": "YRhSi3", "space_group": "I4mm", "property": "electric field gradients and quadrupole couplings", "method": {"name": "r²SCAN", "program": "dft", "known_error": "In our tests on 74 crystals, 83 quadrupole couplings of various elements lay typically 10% from the measured ones, and within 25% four times in five, though small ones can be far off."}, "notes": ["The gradients are for atoms at rest. Vzz is the tensor's principal value of largest size. A site's number counts its element's sites in the structure's order."], "caution": "Some of these results are doubtful; see the notes after them.", "structure": {"cell": {"a": 4.152, "c": 9.772}, "sites": [["Y", "2a", 0, 0, 0], ["Rh", "2a", 0, 0, 0.3455], ["Si", "2a", 0, 0, 0.5827], ["Si", "4b", 0, 0.5, 0.2337]], "relaxed_in": "r²SCAN", "starting_structure": "a calculated one, made by putting other elements into a structure from the Materials Project or the Crystallography Open Database and relaxing it with the learned potential PET-OMat"}, "values": {"sites": {"Y": {"Vzz_1e21_V_per_m2": 2.2, "asymmetry": 0.0}, "Rh": {"Vzz_1e21_V_per_m2": -3.28, "asymmetry": 0.0, "Vzz_axis": "along c (towards a neighbouring Si)"}, "Si1": {"Vzz_1e21_V_per_m2": -3.86, "asymmetry": 0.0}, "Si2": {"Vzz_1e21_V_per_m2": 5.32, "asymmetry": 0.03}}}, "ground_state": {"method": "r²SCAN", "program": "dft", "energy_above_hull_meV_per_atom": 14, "magnetic_order": "none"}, "notes_on_the_results": {"notes": ["By Löwdin's projections, Rh's d orbitals hold 8.44 electrons, and dxy + dx²−y² − (dxz + dyz)/2 − dz² is −0.02, with z along the axis of Vzz. These counts move charge from anions to cations, so they compare only between sites with like neighbours, and to about 0.03 electron. A positive imbalance makes Vzz more positive, but uneven p orbitals, which aren't counted, often outweigh it.", "At Y, Si1 and Si2, a coarser mesh of k-points may change the gradient by up to a quarter, or by 0.04 × 10²¹ V/m² where it is small."]}, "run_times": {"this_property": ["r²SCAN single point with electric field gradients, 2 runs (5 atoms): 13 s (2,025 k-points) and 22 s (4,800 k-points) on 4 vCPUs (AMD EPYC).", "r²SCAN single point (5 atoms, 1,125 k-points): 9 s on 4 vCPUs (AMD EPYC).", "Together these used 2.9 vCPU-minutes."]}}